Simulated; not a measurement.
{"formula": "SrY2O4", "space_group": "Pnma", "property": "point defect", "of": {"defect": "Pr on Y's site", "site": ["Y", "4c", 0.0769, 0.25, 0.3879]}, "method": {"name": "HSE06 supercell at one k-point, with the atoms relaxed from where r²SCAN left them after a search in PBEsol, and corrected for its size, with r²SCAN's changes of energy in a larger supercell of 168 atoms, with the 4f electrons of Pr held in the core, as many as Pr³⁺ has", "program": "VASP 6.6.1, with our DFT code for the band gap and the permittivities, and pydefect 0.10.1 for the correction", "known_error": "This sort of defect wasn't checked systematically, but donors' levels deeper than 0.1 eV were 0.3 eV from measured ones on average, and anion vacancies' 0.5 eV; any level at which the 4f shell of Pr gains or loses an electron is missing, and so is any charge that needs one; those tests had no larger supercell and no relaxation in the hybrid."}, "notes": ["An electron that might trap itself beside it wasn't sought. An element's sites are numbered in the order in which the structure lists them.", "The remaining notes are on the crystal's structure and ground state.", "The gap in r²SCAN is typically 20 to 30% too narrow, by our tests."], "caution": "Some of these results are doubtful; see the notes after them.", "values": {"stable_charges": null, "transition_levels": null}, "structure": {"cell": {"a": 10.072, "b": 3.409, "c": 11.92}, "sites": [["Sr", "4c", 0.2472, 0.25, 0.1496], ["Y", "4c", 0.0769, 0.25, 0.3879], ["Y", "4c", 0.0771, 0.25, 0.8895], ["O", "4c", 0.075, 0.25, 0.5773], ["O", "4c", 0.2886, 0.25, 0.8249], ["O", "4c", 0.3742, 0.25, 0.5199], ["O", "4c", 0.4853, 0.25, 0.2839]], "relaxed_in": "r²SCAN", "starting_structure": "a measured one from the Crystallography Open Database"}, "ground_state": {"method": "r²SCAN", "program": "our DFT code", "energy_above_hull_meV_per_atom": 0, "magnetic_order": "none"}, "notes_on_the_results": {"notes": ["Charges from +2 to −2 were calculated, in a supercell of 84 atoms whose images lie 10.1 Å apart. There, at one mean-value k-point, away from Γ, VASP relaxed 70 defect structures with PBEsol, and then, with r²SCAN, the best at each charge that the defect held. A relaxation stops, often at its first step in the second functional, once it is predicted to gain under 4 meV more in the first or 8 meV in the second, and that gain is counted. One that runs out of steps may have up to 50 meV left. The size correction (after Kumagai and Oba) uses a static permittivity of 17 to 22 by axis. Each of two sites of Y had its own search through the charges. The numbers here are for the site Y1, on which the defect costs least in r²SCAN, to within 0.1 eV, in mid-gap.", "VASP then relaxed the perfect cell and five of the defect's structures in HSE06, on the same lattice. The perfect cell's atoms moved by up to 0.02 Å, which gained 0.03 eV, and the defect's structures were given the same moves beforehand. The valence-band top is the perfect cell's highest level, moved by r²SCAN's step from its k-point to the true top. The gap of 5.34 eV is HSE06's by our DFT code on r²SCAN's structure, plus the 0.03 eV by which relaxing widened it at the cell's k-point.", "With r²SCAN, VASP also relaxed the states that are stable or nearly so in a larger supercell, of 168 atoms whose images lie 14.4 Å apart, and corrected them likewise. That changed their energies by 0.00 eV at +2, −0.02 eV at +1, −0.01 eV at 0 and 0.00 eV at −1. HSE06 wasn't run in that cell, and its energies at those charges are given the same changes.", "Its levels in HSE06 aren't settled, since the study in r²SCAN, with self-interaction taken out, traps a hole on it, and the hybrid binds it less than that study does, and by under 0.6 eV if at all, starting from a structure from that study.", "Counting from the valence-band top, the study from r²SCAN's energies, in HSE06's gap of 5.31 eV on r²SCAN's structure, has (+1/0) at 0.53 eV. That study's energy at a charge of +1 isn't plain r²SCAN's, whose self-interaction tends to spread a carrier. The trapped hole's energy is taken from its orbital, as calculated in the same structure without that carrier. Not all of that study's levels are settled.", "These further numbers aren't settled. By HSE06's own states, at +2, +1, 0, −1 and −2, the metastable (+1/0) lies 0.18 eV above the valence-band top, and (+2/0) lies 0.35 eV above the valence-band top."]}, "run_times": {"this_property": ["Our DFT code, r²SCAN single point (28 atoms, 24 k-points): 5 s on 16 vCPUs (AMD EPYC).", "Our DFT code, HSE06 single point with band energies (28 atoms, 12 k-points, bands at 5 k-points): 2.6 min on 16 vCPUs (AMD EPYC).", "Our DFT code, r²SCAN single point with band energies (28 atoms, 48 k-points, bands at 4 k-points): 25 s on 4 vCPUs (Intel Xeon 6975P-C).", "Our DFT code, r²SCAN DFPT Γ-point phonons, permittivity and Born charges with their ground state (28 atoms, 24 k-points, further k-points of its own for the field's response): 80 s on 16 vCPUs (AMD EPYC).", "pydefect, finite-size charge corrections, 85 runs: 2 to 12 s each on 4 vCPUs, summing to 4.6 min.", "Its runs, timed or not, include those on the perfect crystal, and the semilocal search for the defect's structures."]}}